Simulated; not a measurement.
{"formula": "LiMgAs", "space_group": "F-43m", "property": "spin–orbit splittings at the band edges", "method": {"name": "r²SCAN with spin–orbit coupling", "program": "dft", "known_error": "In our tests on 11 semiconductors with no atom heavier than tellurium, r²SCAN's split-off energies were typically 5% under the measured ones (in Carrier and Wei, arXiv:cond-mat/0403409), while its gaps are usually too narrow, and its spin splittings have had only one test against measurement (Sakano et al., arXiv:1205.3005)."}, "notes": ["The bands, and so the gap, were made self-consistent with spin–orbit coupling, with no atom moved.", "The remaining notes are on the crystal's structure and ground state.", "The gap in r²SCAN is typically 20 to 30% too narrow, by our tests."], "values": {"r²SCAN_gap_without_the_coupling_eV": 1.77, "r²SCAN_gap_with_the_coupling_eV": 1.68, "valence_top_at": "Γ", "conduction_bottom_at": "X", "valence_split_off_energy_eV": 0.27, "valence_spin_splitting_meV": 0, "conduction_spin_splitting_meV": 0, "conduction_spin_splitting_coefficient_α_eV_Å": "under 0.05"}, "structure": {"cell": {"a": 6.164}, "sites": [["Li", "4a", 0, 0, 0], ["Mg", "4b", 0.5, 0.5, 0.5], ["As", "4c", 0.25, 0.25, 0.25]], "relaxed_in": "r²SCAN", "starting_structure": "a calculated one from the Materials Project"}, "ground_state": {"method": "r²SCAN", "program": "dft", "energy_above_hull_meV_per_atom": 0, "magnetic_order": "none"}, "notes_on_the_results": {"notes": ["Without the coupling, the valence edge at Γ is a threefold level. With it, the edge there is fourfold, counting spins, and a twofold level lies 272 meV lower, which is the split-off energy.", "Without the coupling, the conduction edge isn't a threefold level that lies clear of the other bands, so it gets no split-off energy.", "Spins at the valence edge: the band's two branches lie within 1 meV of each other. At Γ the level is fourfold, or nearly, so no one linear coefficient describes it.", "Spins at the conduction edge: the band's two branches lie within 1 meV of each other. Near X they have no splitting that is linear in k, or one with a coefficient under 0.05 eV Å."]}, "run_times": {"this_property": ["r²SCAN+SOC single point with band energies (3 atoms, 6×6×6 k-mesh, with a search for the band edges over many further k-points): 10 s on 4 vCPUs (AMD EPYC)."]}}